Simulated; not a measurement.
{"formula": "NiRh2O4", "space_group": "I4_1md", "property": "surface energy and band edges", "of": {"face": "(0 0 1)", "terminations": ["Rh2O4, with Ni at 0.96 Å beneath it as cut", "Ni, with Rh2O4 at 0.96 Å beneath it as cut"]}, "method": {"name": "r²SCAN+U (U = 2.4 eV on Ni) on a slab", "program": "dft"}, "notes": ["The cut breaks 10.7 Rh–O (2.04 to 2.06 Å) and 5.4 Ni–O (2.01 Å) bonds per nm², for the two new faces together.", "The slab's two sides differ, so its energy and stress are their means, and any pair of numbers is in the order of the terminations.", "The slab is bare and stoichiometric. A learned potential (PET-OMat) chose its cut and starting positions, from which r²SCAN+U relaxed it, with its middle held.", "The remaining notes are on the crystal's structure and ground state.", "In our tests on oxides of divalent Mn or Ni, the gap in r²SCAN with a U was mostly too narrow, by up to 1.8 eV.", "r²SCAN+U can choose the wrong magnetic order, or give one to a crystal that really has none.", "With a U, an order of the d orbitals can distort a crystal far more than it really does."], "caution": "Some of these results are doubtful; see the notes after them.", "structure": {"cell": {"a": 6.106, "c": 8.269}, "sites": [["Ni", "4a", 0, 0, 0], ["Rh", "8b", 0, 0.2486, 0.6172], ["O", "8b", 0, 0.2196, 0.3685], ["O", "8b", 0, 0.2723, 0.8628]], "relaxed_in": "r²SCAN+U (U = 2.4 eV on Ni)", "starting_structure": "a calculated one from the Materials Project", "slab": {"atoms": 84, "thickness_A": 24.8, "surface_cell": {"a": 6.11, "b": 6.11, "gamma": 90.0}}}, "values": {"mean_surface_energy_J_per_m2": null, "ionisation_energy_eV": null, "electron_affinity_eV": null}, "ground_state": {"method": "r²SCAN+U", "program": "dft", "energy_above_hull_meV_per_atom": 50, "magnetic_order": "antiferromagnetic"}, "notes_on_the_results": {"notes": ["Those differ slightly, which adds to the error of any difference between the runs, and can by itself fail a check.", "The slab, or the cell that it's set against, may not have kept the crystal's state of spins and orbitals, since the slab has under a quarter of that cell's gap. So its figures are unreliable, and none is given as a value.", "In the slab's middle, the orbitals that have a U started from the crystal's own filling. Near its faces they went on from a thinner slab's, which had started from that too. The free atoms were slightly shaken. Some or all of the outer Ni ions ended in another filling than the crystal's. The outer ions' other fillings weren't searched, and one may lie lower.", "The remaining notes are on the crystal's structure and ground state.", "The crystal's relaxation began in space group I4_1/amd with 14 atoms in the primitive cell, and didn't keep that symmetry."], "on_the_method": {"known_error": "None applies, since it gives no value."}}, "run_times": {"this_property": ["The learned potential PET-OMat, first guess at the structure, which DFT may not use (28 atoms): 9 s on 4 vCPUs (Intel Xeon).", "The learned potential PET-OMat, screening and relaxations of candidate slabs, 4 runs: from 73 s (at most 96 atoms, 1 face) to 9.3 min (at most 184 atoms, 8 faces) on 16 vCPUs, summing to 17 min.", "r²SCAN+U single point, 17 runs (spin-polarised): from 77 s (56 atoms, 16 k-points, cell with vacuum) to 33 min (84 atoms, 81 k-points, cell with vacuum) on 16 vCPUs, summing to 3.3 h.", "r²SCAN+U single point, 3 runs (28 atoms, spin-polarised): from 20 s (48 k-points) to 37 s (54 k-points) on 4 vCPUs, summing to 85 s.", "r²SCAN+U single point, 4 runs (140 atoms, spin-polarised, cell with vacuum): from 17 min to 50 min (both of those: 54 k-points) on 32 vCPUs (AMD EPYC), summing to 2.5 h.", "r²SCAN+U relaxation in a fixed cell, with its SCF unconverged (84 atoms, 6 k-points, spin-polarised, cell with vacuum): 28 min on 16 vCPUs (Intel Xeon).", "r²SCAN+U relaxation in a fixed cell (84 atoms, 6 k-points, spin-polarised, cell with vacuum, 9 steps): 3.9 h on 32 vCPUs (AMD EPYC).", "r²SCAN+U relaxation in a fixed cell, 12 runs (spin-polarised): from 59 s (28 atoms, 40 k-points, 6 steps) to 24 min (84 atoms, 36 k-points, cell with vacuum, 6 steps) on 16 vCPUs, summing to 95 min.", "r²SCAN+U relaxation in a fixed cell (84 atoms, 24 k-points, spin-polarised, cell with vacuum, 6 steps): 24 s on one H100 GPU.", "r²SCAN+U relaxation in a fixed cell (140 atoms, 24 k-points, spin-polarised, cell with vacuum, 7 steps): 23 min on 32 vCPUs (AMD EPYC).", "HSE06 single point with band energies (28 atoms, 32 k-points, bands at 2 k-points, spin-polarised): 1.9 min on 16 vCPUs (AMD EPYC).", "r²SCAN+U single point with band energies (28 atoms, 32 k-points, bands at 1 k-point, spin-polarised): 33 s on 4 vCPUs (AMD EPYC).", "HSE06 single point, with its SCF unconverged (84 atoms, 8 k-points, spin-polarised, cell with vacuum): 40 min on 32 vCPUs (AMD EPYC).", "HSE06 single point, with its SCF unconverged (56 atoms, 16 k-points, spin-polarised, cell with vacuum): 55 min on 16 vCPUs (AMD EPYC).", "HSE06 single point, unfinished (84 atoms, 8 k-points, spin-polarised, cell with vacuum): 20 h on 32 vCPUs (AMD EPYC).", "HSE06 single point, unfinished (56 atoms, 16 k-points, spin-polarised, cell with vacuum): 20 h on 16 vCPUs (AMD EPYC).", "Together these used 1305 vCPU-hours and 24 s of an H100.", "These runs were for 6 cuts of its faces together."]}}